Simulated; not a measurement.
{"formula": "LaMnInSe3", "space_group": "P2_1/m", "property": "electric field gradients and quadrupole couplings", "method": {"name": "r²SCAN+rVV10", "program": "dft", "known_error": "In our tests on 74 crystals, none a known magnet or with a U, 83 quadrupole couplings lay typically 10% from the measured ones, but small ones can be far off, and in four salts with nearly degenerate d orbitals Fe's Mössbauer splittings were mostly 1.6 to 3 times too large."}, "notes": ["The gradients are for atoms at rest. Vzz is the tensor's principal value of largest size. A coupling is the size of eQVzz/h, for the isotope's tabulated quadrupole moment Q (Stone, IAEA, INDC(NDS)-0833, 2021). A site's number counts its element's sites in the structure's order.", "Spin–orbit coupling is left out, which can move the gradients at and beside In. In our tests it moved some heavy elements' by next to nothing, and Bi's in Bi₂Se₃ by over half.", "The gradients are those of the magnetic state, whose order, uneven filling of the orbitals or slight distortion can give a site a gradient or an asymmetry that the structure's symmetry forbids. Where it makes a site's atoms differ, the largest is given. An NQR line leaves out the hyperfine field of that order, which would split it.", "The remaining notes are on the crystal's structure and ground state.", "Without a U, the gap in r²SCAN+rVV10 of a compound with moments on an open d shell can be several times too narrow.", "r²SCAN+rVV10 can choose the wrong magnetic order, or give one to a crystal that really has none."], "caution": "Some of these results are doubtful; see the notes after them.", "structure": {"cell": {"a": 7.703, "b": 4.303, "c": 10.057, "beta": 98.19}, "sites": [["La", "2e", 0.2364, 0.25, 0.4151], ["Mn", "2e", 0.9668, 0.25, 0.8909], ["In", "2e", 0.6178, 0.25, 0.1665], ["Se", "2e", 0.0385, 0.25, 0.6571], ["Se", "2e", 0.2034, 0.25, 0.0892], ["Se", "2e", 0.5145, 0.25, 0.6577]], "relaxed_in": "r²SCAN+rVV10", "starting_structure": "a calculated one from the Open Quantum Materials Database"}, "values": {"sites": {"La": {"Vzz_1e21_V_per_m2": -5.83, "asymmetry": 0.3, "isotope": "139La", "quadrupole_coupling_size_MHz": 29.1, "highest_NQR_line_MHz": 6.17}, "Mn": {"Vzz_1e21_V_per_m2": 2.94, "asymmetry": 0.41, "isotope": "55Mn", "quadrupole_coupling_size_MHz": 23.5, "highest_NQR_line_MHz": 6.82}, "In": {"Vzz_1e21_V_per_m2": 5.63, "asymmetry": 0.92, "Vzz_axis": "at 80° to its shortest bond (to Se)", "isotope": "115In", "quadrupole_coupling_size_MHz": 105, "highest_NQR_line_MHz": 16.2}, "Se1": {"Vzz_1e21_V_per_m2": 3.71, "asymmetry": 0.28}, "Se2": {"Vzz_1e21_V_per_m2": -3.86, "asymmetry": 0.29}, "Se3": {"Vzz_1e21_V_per_m2": -8.21, "asymmetry": 0.34}}}, "ground_state": {"method": "r²SCAN+rVV10", "program": "dft", "energy_above_hull_meV_per_atom": 65, "magnetic_order": "antiferromagnetic"}, "notes_on_the_results": {"notes": ["By Löwdin's projections, In's p orbital along the axis of Vzz holds 0.30 electrons, and the two across it 0.38 each on average. These counts move charge from anions to cations, so they compare only between sites with like neighbours, and to about 0.03 electron. In our tests an imbalance of under 0.2 electron followed the gradient poorly.", "Where the asymmetry is near 1, Vzz's sign and axis say little."]}, "run_times": {"this_property": ["r²SCAN+rVV10 single point with electric field gradients (24 atoms, 60 k-points, spin-polarised): 63 s on 16 vCPUs (AMD EPYC).", "r²SCAN+rVV10 single point (24 atoms, 60 k-points, spin-polarised): 66 s on 16 vCPUs (AMD EPYC).", "Together these used 34 vCPU-minutes."]}}